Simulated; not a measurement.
{"formula": "LiBiZnO4", "space_group": "Imma", "property": "orbital make-up of the electronic states", "method": {"name": "r²SCAN, with Löwdin's projections of the states", "program": "our DFT code", "known_error": "In our tests on 61 crystals, our DFT code and VASP agreed within 0.05 eV on a centre and 1 point on a share nine times in ten, but another choice of orbitals often changes a share by 10 to 60% of itself, and typically moves a centre by 0.1 eV, or by 0.3 for an early metal's d and 0.7 for a metal's p."}, "notes": ["Our DFT code projects the states on free atoms' orbitals, made orthogonal by Löwdin's method, and our own script averages over energy, so counts and shares are approximate.", "A shell's centre is the mean energy of the middle 80% of its filled states, over all its element's atoms, and its marks are the means around their 10% and 90% points. Its count includes its share of the bonds, so a formally empty shell has one too.", "What a shell has below the lowest energy that is counted, as in the 2s bands of N, O and F, is left out, so its count can be short.", "In our tests against measurement (in arXiv:1505.05245 and arXiv:2007.11150), r²SCAN put the d states of Zn and Cd 1.6 to 3.2 eV too high.", "Energies are from the valence-band top, and states are counted down to −12 eV, or −17 for Bi 6s and Zn 3d. A shell may have gaps between its marks, so its centre is a mean and needn't be a level. Weight in a distant band can pull a mark far out, and the centre too.", "The shares of the highest filled and the lowest empty state are means over any states that are degenerate with them. Those within 0.3 eV can differ, since a flatter band nearby can outweigh that state.", "The rest of the states lies in shells that aren't named, such as most elements' outer s, or in no orbital, as between the atoms. Most metals' empty p shells aren't projected on, so their neighbours' counts and shares take in part of that weight.", "These states are calculated without spin–orbit coupling, which would split Bi 6p.", "The remaining notes are on the crystal's structure and ground state.", "The gap of an oxide of Zn, Cd, In or tetravalent Sn in r²SCAN is often half the real one."], "values": {"filled_shells": {"Bi 6s": {"electrons_per_atom": 1.0, "centre_eV": -9.21, "lower_mark_eV": -9.8, "upper_mark_eV": -8.2}, "Bi 6p": {"electrons_per_atom": 1.1, "centre_eV": -4.51, "lower_mark_eV": -5.6, "upper_mark_eV": -2.8}, "Zn 3d": {"electrons_per_atom": 9.9, "centre_eV": -4.41, "lower_mark_eV": -5.3, "upper_mark_eV": -2.4}, "O 2p": {"electrons_per_atom": 5.1, "centre_eV": -2.65, "lower_mark_eV": -5.4, "upper_mark_eV": -0.8}}, "shares_within_0.3_eV_of_the_valence_band_top_percent": {"O 2p": 82, "Zn 3d": 16, "the rest": 1}, "shares_within_0.3_eV_of_the_conduction_band_bottom_percent": {"O 2p": 51, "Bi 6s": 20, "Zn 3d": 1, "the rest": 28}, "shares_of_the_highest_filled_state_percent": {"O 2p": 83, "Zn 3d": 16, "the rest": 1}, "shares_of_the_lowest_empty_state_percent": {"O 2p": 48, "Bi 6s": 19, "Zn 3d": 2, "the rest": 32}}, "structure": {"cell": {"a": 6.084, "b": 6.474, "c": 8.74}, "sites": [["Li", "4e", 0, 0.25, 0.6401], ["Bi", "4a", 0, 0, 0], ["Zn", "4c", 0.25, 0.25, 0.25], ["O", "8h", 0, 0.0244, 0.2339], ["O", "8i", 0.2354, 0.25, 0.0023]], "relaxed_in": "r²SCAN", "starting_structure": "a calculated one from the Alexandria database"}, "ground_state": {"method": "r²SCAN", "program": "our DFT code", "energy_above_hull_meV_per_atom": 33, "magnetic_order": "none"}, "run_times": {"this_property": ["Our DFT code, r²SCAN single point with density of states (14 atoms, 6×6×6 k-mesh, 11×11×11 k-mesh for the density of states): 23 s on 16 vCPUs (Intel Xeon)."]}}